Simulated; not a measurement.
{"series": "Wet etching by H₃PO₄, with 3 further water molecules: MF₃–NHM(OH)₃", "what_changes": "the element M", "about": "These values are gathered from the members' own records, and the series may have further members that aren't given here. A pair of members is compared in the methods that have both. The methods disagree on it if two put it in opposite orders, each by more than any stated margin, and it's otherwise too close to tell if one is within that margin. Signs are counted likewise. A percentage is null where the mean size is within the margin. Agreement between methods doesn't show that they're right.", "quantities": [{"quantity": "the free-energy barrier at 25 °C, in kJ/mol, as the largest rise from the separate reactants, their complex or an intermediate", "methods_and_checks": ["Each cluster is a free molecule, whose name gives the bond that breaks after a dash, or as atoms 1 and 2 of its SMILES, and one step's rate isn't a film's etch rate. The functionals' values are def2-TZVPD single points by PySCF 2.15.1, in SMD water unless another continuum is named, on B3LYP-D4's structures, which a learned potential proposed, and with B3LYP-D4's vibrations. Any CCSD(T) is Psi4 1.11's DLPNO, with MP2's correction to the basis limit and ωB97M-V's solvation. The separate reactants are the cluster alone, and the etchant with its waters, each at 1 mol/L but for water, which is pure. Every method's barrier is along the path whose top is the lowest found by ωB97M-V, though it may start from a minimum beside that path, and every method's highest free energy is on that same path, which needn't be the lowest by the other methods. These calculations missed their check against measurements. ωB97M-V's barriers are 13 kJ/mol (17%) off on average for molecules in water, and order 49 of 53 clearly different pairs rightly, but its differences are about as far off as the measured ones are large. Against films' etch rates it's 27 kJ/mol (30%) off for Si, Ge and their compounds, and 44 (54%) too low for metals' oxides. It orders only 24 of 35 clear pairs of films rightly, and wrongly makes nitride faster than silica in dilute HF, and Ge slower than Si in H₂O₂.", {"for": ["SnF₃–NHSn(OH)₃", "TiF₃–NHTi(OH)₃", "HfF₃–NHHf(OH)₃"], "about": "A metal starts with at most four neighbours here, fewer than it has in many solids, and so may react far more easily than its film. Its levels include its uptake of water, which is taken to be fast, so they aren't like for like with a nonmetal's. It can take up only the case's own few waters, which it shares with any second metal, so it may still have too few."}], "members": [{"member": "SiF₃–NHSi(OH)₃", "note": "Associative. Its record lists a doubt.", "ωB97M-V": 34.3, "PBE0-D3(BJ)": 30.3, "r²SCAN-D4": 31.3, "LC-ωPBE-D3(BJ)": 37.4, "ωB97M-V in C-PCM": 41.3}, {"member": "GeF₃–NHGe(OH)₃", "note": "Associative.", "ωB97M-V": 61.2, "PBE0-D3(BJ)": 62.4, "r²SCAN-D4": 66.3, "LC-ωPBE-D3(BJ)": 64.8, "ωB97M-V in C-PCM": 64.9}, {"member": "SnF₃–NHSn(OH)₃", "note": "Binding first.", "ωB97M-V": 87.4, "PBE0-D3(BJ)": 99.3, "r²SCAN-D4": 92.4, "LC-ωPBE-D3(BJ)": 98.1, "ωB97M-V in C-PCM": 80.8}, {"member": "TiF₃–NHTi(OH)₃", "note": "Binding first. Its record lists a doubt.", "ωB97M-V": 35.4, "PBE0-D3(BJ)": 37.7, "r²SCAN-D4": 30.9, "LC-ωPBE-D3(BJ)": 45.3, "ωB97M-V in C-PCM": 31.9}, {"member": "HfF₃–NHHf(OH)₃", "note": "Binding first.", "ωB97M-V": 67.4, "PBE0-D3(BJ)": 63.9, "r²SCAN-D4": 60.8, "LC-ωPBE-D3(BJ)": 72.2, "ωB97M-V in C-PCM": 60.9}], "agreement": {"margin": 4.0, "all methods": {"on_each_member's_sign": {"agree": 5, "disagree": 0}, "on_each_pair's_order": {"agree": 8, "disagree": 2}}, "PBE0-D3(BJ) against ωB97M-V": {"on_each_member's_sign": {"agree": 5, "disagree": 0}, "on_each_pair's_order": {"agree": 8, "disagree": 0, "too_close_to_tell": 2}, "mean_difference": 1.58, "mean_absolute_difference_as_percent_of_the_mean_size": 8.0, "mean_absolute_difference_in_changes_between_members_as_percent_of_their_mean_size": 27.2}, "r²SCAN-D4 against ωB97M-V": {"on_each_member's_sign": {"agree": 5, "disagree": 0}, "on_each_pair's_order": {"agree": 8, "disagree": 1, "too_close_to_tell": 1}, "mean_difference": -0.8, "mean_absolute_difference_as_percent_of_the_mean_size": 8.5, "mean_absolute_difference_in_changes_between_members_as_percent_of_their_mean_size": 23.8}, "LC-ωPBE-D3(BJ) against ωB97M-V": {"on_each_member's_sign": {"agree": 5, "disagree": 0}, "on_each_pair's_order": {"agree": 9, "disagree": 0, "too_close_to_tell": 1}, "mean_difference": 6.42, "mean_absolute_difference_as_percent_of_the_mean_size": 11.2, "mean_absolute_difference_in_changes_between_members_as_percent_of_their_mean_size": 15.6}, "ωB97M-V in C-PCM against ωB97M-V": {"on_each_member's_sign": {"agree": 5, "disagree": 0}, "on_each_pair's_order": {"agree": 8, "disagree": 0, "too_close_to_tell": 2}, "mean_difference": -1.18, "mean_absolute_difference_as_percent_of_the_mean_size": 9.6, "mean_absolute_difference_in_changes_between_members_as_percent_of_their_mean_size": 27.1}}}, {"quantity": "the path's highest free energy above the separate reactants at 25 °C, in kJ/mol", "methods_and_checks": ["Each cluster is a free molecule, whose name gives the bond that breaks after a dash, or as atoms 1 and 2 of its SMILES, and one step's rate isn't a film's etch rate. The functionals' values are def2-TZVPD single points by PySCF 2.15.1, in SMD water unless another continuum is named, on B3LYP-D4's structures, which a learned potential proposed, and with B3LYP-D4's vibrations. Any CCSD(T) is Psi4 1.11's DLPNO, with MP2's correction to the basis limit and ωB97M-V's solvation. The separate reactants are the cluster alone, and the etchant with its waters, each at 1 mol/L but for water, which is pure. Every method's barrier is along the path whose top is the lowest found by ωB97M-V, though it may start from a minimum beside that path, and every method's highest free energy is on that same path, which needn't be the lowest by the other methods. These calculations missed their check against measurements. ωB97M-V's barriers are 13 kJ/mol (17%) off on average for molecules in water, and order 49 of 53 clearly different pairs rightly, but its differences are about as far off as the measured ones are large. Against films' etch rates it's 27 kJ/mol (30%) off for Si, Ge and their compounds, and 44 (54%) too low for metals' oxides. It orders only 24 of 35 clear pairs of films rightly, and wrongly makes nitride faster than silica in dilute HF, and Ge slower than Si in H₂O₂.", {"for": ["SnF₃–NHSn(OH)₃", "TiF₃–NHTi(OH)₃", "HfF₃–NHHf(OH)₃"], "about": "A metal starts with at most four neighbours here, fewer than it has in many solids, and so may react far more easily than its film. Its levels include its uptake of water, which is taken to be fast, so they aren't like for like with a nonmetal's. It can take up only the case's own few waters, which it shares with any second metal, so it may still have too few."}], "members": [{"member": "SiF₃–NHSi(OH)₃", "ωB97M-V": 32.6, "PBE0-D3(BJ)": 23.8, "r²SCAN-D4": 20.4, "LC-ωPBE-D3(BJ)": 25.5, "ωB97M-V in C-PCM": 41.3}, {"member": "GeF₃–NHGe(OH)₃", "ωB97M-V": 23.0, "PBE0-D3(BJ)": 18.4, "r²SCAN-D4": 17.2, "LC-ωPBE-D3(BJ)": 22.9, "ωB97M-V in C-PCM": 34.9}, {"member": "SnF₃–NHSn(OH)₃", "ωB97M-V": -97.2, "PBE0-D3(BJ)": -77.6, "r²SCAN-D4": -111.2, "LC-ωPBE-D3(BJ)": -88.2, "ωB97M-V in C-PCM": -117.2}, {"member": "TiF₃–NHTi(OH)₃", "ωB97M-V": -58.3, "PBE0-D3(BJ)": -45.0, "r²SCAN-D4": -64.6, "LC-ωPBE-D3(BJ)": -57.3, "ωB97M-V in C-PCM": -64.2}, {"member": "HfF₃–NHHf(OH)₃", "ωB97M-V": -168.5, "PBE0-D3(BJ)": -147.9, "r²SCAN-D4": -164.8, "LC-ωPBE-D3(BJ)": -171.6, "ωB97M-V in C-PCM": -200.7}], "agreement": {"margin": 4.0, "all methods": {"on_each_member's_sign": {"agree": 5, "disagree": 0}, "on_each_pair's_order": {"agree": 9, "disagree": 0, "too_close_to_tell": 1}}, "PBE0-D3(BJ) against ωB97M-V": {"on_each_member's_sign": {"agree": 5, "disagree": 0}, "on_each_pair's_order": {"agree": 10, "disagree": 0}, "mean_difference": 8.02, "mean_absolute_difference_as_percent_of_the_mean_size": 17.6, "mean_absolute_difference_in_changes_between_members_as_percent_of_their_mean_size": 15.9}, "r²SCAN-D4 against ωB97M-V": {"on_each_member's_sign": {"agree": 5, "disagree": 0}, "on_each_pair's_order": {"agree": 9, "disagree": 0, "too_close_to_tell": 1}, "mean_difference": -6.92, "mean_absolute_difference_as_percent_of_the_mean_size": 11.1, "mean_absolute_difference_in_changes_between_members_as_percent_of_their_mean_size": 8.0}, "LC-ωPBE-D3(BJ) against ωB97M-V": {"on_each_member's_sign": {"agree": 5, "disagree": 0}, "on_each_pair's_order": {"agree": 9, "disagree": 0, "too_close_to_tell": 1}, "mean_difference": -0.06, "mean_absolute_difference_as_percent_of_the_mean_size": 5.3, "mean_absolute_difference_in_changes_between_members_as_percent_of_their_mean_size": 6.9}, "ωB97M-V in C-PCM against ωB97M-V": {"on_each_member's_sign": {"agree": 5, "disagree": 0}, "on_each_pair's_order": {"agree": 10, "disagree": 0}, "mean_difference": -7.5, "mean_absolute_difference_as_percent_of_the_mean_size": 20.7, "mean_absolute_difference_in_changes_between_members_as_percent_of_their_mean_size": 22.4}}}, {"quantity": "the free energy of the whole reaction with the neutral reagent, between separate molecules with no explicit water at 25 °C, in kJ/mol", "methods_and_checks": ["Each cluster is a free molecule, whose name gives the bond that breaks after a dash, or as atoms 1 and 2 of its SMILES, and one step's rate isn't a film's etch rate. The functionals' values are def2-TZVPD single points by PySCF 2.15.1, in SMD water unless another continuum is named, on B3LYP-D4's structures, which a learned potential proposed, and with B3LYP-D4's vibrations. Any CCSD(T) is Psi4 1.11's DLPNO, with MP2's correction to the basis limit and ωB97M-V's solvation. The separate reactants are the cluster alone, and the etchant with its waters, each at 1 mol/L but for water, which is pure.", "Against eight measured equilibria, ωB97M-V's net reactions are 28 kJ/mol (109%) too favourable for the four in which HF replaces a borate's OH, and 6 (47%) off on average for the rest."], "members": [{"member": "SiF₃–NHSi(OH)₃", "ωB97M-V": -6.9, "PBE0-D3(BJ)": -5.9, "r²SCAN-D4": -9.3, "LC-ωPBE-D3(BJ)": -5.2, "CCSD(T)": -9.8, "ωB97M-V in C-PCM": -9.8}, {"member": "GeF₃–NHGe(OH)₃", "ωB97M-V": 20.4, "PBE0-D3(BJ)": 21.2, "r²SCAN-D4": 18.0, "LC-ωPBE-D3(BJ)": 22.8, "CCSD(T)": 21.1, "ωB97M-V in C-PCM": 20.8}, {"member": "SnF₃–NHSn(OH)₃", "ωB97M-V": 12.1, "PBE0-D3(BJ)": 13.0, "r²SCAN-D4": 8.6, "LC-ωPBE-D3(BJ)": 12.6, "CCSD(T)": 13.2, "ωB97M-V in C-PCM": 11.8}, {"member": "TiF₃–NHTi(OH)₃", "note": "The form of [NH2][Ti]([OH])([OH])[OH] that is used has NH₃(Ti) and O(Ti) in place of the named form's NH₂(Ti) and OH(Ti), since none was found that is clearly lower by ωB97M-V.", "ωB97M-V": -72.9, "PBE0-D3(BJ)": -71.9, "r²SCAN-D4": -74.3, "LC-ωPBE-D3(BJ)": -84.4, "CCSD(T)": -92.8, "ωB97M-V in C-PCM": -61.2}, {"member": "HfF₃–NHHf(OH)₃", "ωB97M-V": -66.7, "PBE0-D3(BJ)": -63.0, "r²SCAN-D4": -63.0, "LC-ωPBE-D3(BJ)": -71.2, "CCSD(T)": -66.2, "ωB97M-V in C-PCM": -53.9}], "agreement": {"margin": 4.0, "all methods": {"on_each_member's_sign": {"agree": 5, "disagree": 0}, "on_each_pair's_order": {"agree": 10, "disagree": 0}}, "PBE0-D3(BJ) against ωB97M-V": {"on_each_member's_sign": {"agree": 5, "disagree": 0}, "on_each_pair's_order": {"agree": 10, "disagree": 0}, "mean_difference": 1.48, "mean_absolute_difference_as_percent_of_the_mean_size": 4.1, "mean_absolute_difference_in_changes_between_members_as_percent_of_their_mean_size": 2.2}, "r²SCAN-D4 against ωB97M-V": {"on_each_member's_sign": {"agree": 5, "disagree": 0}, "on_each_pair's_order": {"agree": 10, "disagree": 0}, "mean_difference": -1.2, "mean_absolute_difference_as_percent_of_the_mean_size": 7.5, "mean_absolute_difference_in_changes_between_members_as_percent_of_their_mean_size": 5.8}, "LC-ωPBE-D3(BJ) against ωB97M-V": {"on_each_member's_sign": {"agree": 5, "disagree": 0}, "on_each_pair's_order": {"agree": 10, "disagree": 0}, "mean_difference": -2.28, "mean_absolute_difference_as_percent_of_the_mean_size": 11.5, "mean_absolute_difference_in_changes_between_members_as_percent_of_their_mean_size": 12.8}, "CCSD(T) against ωB97M-V": {"on_each_member's_sign": {"agree": 5, "disagree": 0}, "on_each_pair's_order": {"agree": 10, "disagree": 0}, "mean_difference": -4.1, "mean_absolute_difference_as_percent_of_the_mean_size": 14.0, "mean_absolute_difference_in_changes_between_members_as_percent_of_their_mean_size": 17.2}, "ωB97M-V in C-PCM against ωB97M-V": {"on_each_member's_sign": {"agree": 5, "disagree": 0}, "on_each_pair's_order": {"agree": 10, "disagree": 0}, "mean_difference": 4.34, "mean_absolute_difference_as_percent_of_the_mean_size": 15.7, "mean_absolute_difference_in_changes_between_members_as_percent_of_their_mean_size": 16.4}}}]}